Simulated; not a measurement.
{"formula": "Rb3Ti3O(PO4)3(P2O7)", "space_group": "Pca2_1", "property": "relaxed structure and ground state", "method": {"name": "vdW-DF3-opt2", "program": "VASP 6.6.1", "in_general": "The crystal is relaxed with density functional theory in VASP, a plane-wave PAW code, using vdW-DF3-opt2, a nonlocal van der Waals functional, with spin. DFT starts from a learned potential's guess (PET-MAD or PET-OMat) where that lies near the starting structure, and from the starting structure too where the guess goes far. A few collinear magnetic orders are tried wherever a moment survives, and the relaxation keeps the starting symmetry unless such an order lowers it. All this is at 0 K, for perfectly ordered crystals, without zero-point energy, spin–orbit coupling or a Hubbard U. VASP gives the energies, forces and stresses, and our own optimiser moves the atoms and the cell, with the stress corrected for the finite cutoff."}, "values": {"volume_Å3_per_atom": 13.86, "density_g_per_cm3": 3.38, "formation_energy_eV_per_atom": -2.681, "band_gap_eV": 2.7, "least_direct_gap_eV": 2.75, "magnetic_order": "none"}, "structure": {"cell": {"a": 18.312, "b": 6.33, "c": 14.83}, "sites": [["Rb", "4a", 0.148, 0.133, 0], ["Rb", "4a", 0.1544, 0.1273, 0.5532], ["Rb", "4a", 0.1763, 0.1494, 0.2784], ["Ti", "4a", 0.0439, 0.744, 0.151], ["Ti", "4a", 0.0524, 0.7439, 0.3885], ["Ti", "4a", 0.1482, 0.7529, 0.7818], ["P", "4a", 0.0043, 0.2458, 0.4185], ["P", "4a", 0.0112, 0.7551, 0.6228], ["P", "4a", 0.1032, 0.2548, 0.7773], ["P", "4a", 0.222, 0.6385, 0.1294], ["P", "4a", 0.2276, 0.6415, 0.4383], ["O", "4a", 0.0148, 0.7577, 0.0187], ["O", "4a", 0.0295, 0.758, 0.5219], ["O", "4a", 0.0351, 0.4408, 0.147], ["O", "4a", 0.039, 0.056, 0.1472], ["O", "4a", 0.0512, 0.4407, 0.3949], ["O", "4a", 0.0532, 0.0551, 0.3943], ["O", "4a", 0.0535, 0.2531, 0.8613], ["O", "4a", 0.0605, 0.2501, 0.6881], ["O", "4a", 0.0655, 0.7598, 0.8602], ["O", "4a", 0.0708, 0.7488, 0.2678], ["O", "4a", 0.084, 0.7639, 0.6767], ["O", "4a", 0.1472, 0.7456, 0.1132], ["O", "4a", 0.1521, 0.4536, 0.7796], ["O", "4a", 0.1563, 0.0648, 0.7814], ["O", "4a", 0.157, 0.7561, 0.4099], ["O", "4a", 0.2083, 0.7589, 0.8927], ["O", "4a", 0.221, 0.402, 0.133], ["O", "4a", 0.2284, 0.4056, 0.4316], ["O", "4a", 0.2306, 0.7196, 0.5432], ["O", "4a", 0.2387, 0.7551, 0.7073]], "relaxed_in": "vdW-DF3-opt2", "starting_structure": "a measured one from the Crystallography Open Database", "before_relaxation": {"space_group": "Pca2_1", "cell": {"a": 18.281, "b": 6.293, "c": 14.773}, "sites": [["Rb", "4a", 0.1493, 0.1345, 0], ["Rb", "4a", 0.1544, 0.1315, 0.5541], ["Rb", "4a", 0.1751, 0.1556, 0.2783], ["Ti", "4a", 0.0444, 0.7429, 0.1531], ["Ti", "4a", 0.051, 0.7427, 0.3904], ["Ti", "4a", 0.1474, 0.7527, 0.7808], ["P", "4a", 0.0018, 0.246, 0.4208], ["P", "4a", 0.0098, 0.7555, 0.6241], ["P", "4a", 0.1029, 0.2556, 0.7772], ["P", "4a", 0.2228, 0.645, 0.1281], ["P", "4a", 0.2265, 0.6449, 0.4366], ["O", "4a", 0.0163, 0.7577, 0.0199], ["O", "4a", 0.0284, 0.7577, 0.5237], ["O", "4a", 0.0357, 0.4382, 0.1477], ["O", "4a", 0.0393, 0.0532, 0.1478], ["O", "4a", 0.0494, 0.4421, 0.396], ["O", "4a", 0.0506, 0.0568, 0.396], ["O", "4a", 0.054, 0.2557, 0.8624], ["O", "4a", 0.0594, 0.2524, 0.6902], ["O", "4a", 0.0672, 0.7606, 0.862], ["O", "4a", 0.071, 0.748, 0.269], ["O", "4a", 0.0819, 0.7624, 0.6776], ["O", "4a", 0.1481, 0.7482, 0.1167], ["O", "4a", 0.1518, 0.4552, 0.78], ["O", "4a", 0.1548, 0.0643, 0.7798], ["O", "4a", 0.1546, 0.7575, 0.4126], ["O", "4a", 0.2128, 0.7625, 0.887], ["O", "4a", 0.2221, 0.4075, 0.1323], ["O", "4a", 0.2277, 0.4116, 0.4312], ["O", "4a", 0.2347, 0.7253, 0.5399], ["O", "4a", 0.2357, 0.7586, 0.7039]]}}, "measured": ["The calculation began from the structure of COD 2010096 (Duhlev, Acta Crystallographica Section C, 1994, doi:10.1107/S010827019400079X)."], "notes_on_the_results": {"notes": ["Relaxed Rb₃Ti₃O(PO₄)₃(P₂O₇): space group Pca2_1, 124 atoms in the primitive cell, 13.86 Å³ per atom, 3.38 g/cm³", "Neighbours: Rb1 has 12 O at 2.79 to 3.58 Å [1 more O at 3.85 Å]. Rb2 has 10 O at 2.75 to 3.41 Å [2 more O at 3.61 to 3.63 Å]. Rb3 has 9 O at 2.81 to 3.41 Å [3 more O at 3.58 to 3.68 Å]. Ti1, Ti2 and Ti3 have 6 O at 1.80 to 2.03 Å [TiO₆ octahedron, uneven bonds, angles 85 to 94°]. P1, P2, P3, P4 and P5 have 4 O at 1.50 to 1.63 Å. O1, O2, O4 and O15 have 1 P at 1.53 to 1.55 Å, 1 Ti at 1.94 to 2.03 Å (P–O–Ti 143 to 177°) and 2 Rb at 3.00 to 3.42 Å. O3, O9 and O13 have 1 P at 1.54 Å and 1 Ti at 1.90 to 1.93 Å (P–O–Ti 142 to 176°). O5, O11, O16 and O20 have 1 P at 1.54 to 1.55 Å, 1 Ti at 1.92 to 1.99 Å (P–O–Ti 141 to 158°) and 1 Rb at 3.06 to 3.41 Å. O6 has 1 P at 1.55 Å, 1 Ti at 1.97 Å (P–O–Ti 142°) and 2 Rb at 2.90 and 3.03 Å. O7, O8 and O12 have 1 P at 1.54 to 1.55 Å, 1 Ti at 1.97 to 1.99 Å (P–O–Ti 137 to 143°) and 1 Rb at 2.75 to 2.97 Å. O10 has 2 Ti at 1.80 and 1.82 Å (153° apart) and 1 Rb at 3.19 Å. O14 has 1 P at 1.55 Å, 1 Ti at 1.98 Å (P–O–Ti 137°) and 3 Rb (1 at 3.11, 1 at 3.27 and 1 at 3.41 Å). O17 and O18 have 1 P at 1.50 Å and 3 Rb at 2.81 to 3.10 Å. O19 has 2 P at 1.63 Å (132° apart) and 1 Rb at 2.94 Å. The shortest Rb–P distance is 3.48 Å, Ti–Ti 3.53 Å, Rb–Rb 3.70 Å and Rb–Ti 3.80 Å.", "Formation energy: −2.681 eV per atom, from bcc Rb (space group Im-3m), ω-Ti (space group P6/mmm; vdW-DF3-opt2 puts this form 12 meV per atom lower than hcp Ti), black P (space group Cmce; measured enthalpies usually start from red P or else from white P, which lies higher) and O₂ molecules.", "Magnetism: no moments survive from a start with parallel spins.", "Band gap (vdW-DF3-opt2): 2.70 eV, indirect, from Γ to a point near k = (0, 0.33, 0). The least direct gap is 2.75 eV, at Γ. Here k is in the reciprocal axes of the conventional cell."]}, "run_times": {"this_calculation": ["The learned potential PET-MAD, first guess at the structure, which DFT may not use (124 atoms): 45 s on 4 vCPUs (AMD EPYC).", "VASP, vdW-DF3-opt2 single point, 2 runs (124 atoms): 36 min (4 k-points, spin-polarised, light settings) and 75 min (12 k-points) on 32 vCPUs (AMD EPYC).", "The learned potential PET-OMat, finite-difference Hessian to precondition DFT's relaxation (124 atoms): 67 s on 4 vCPUs (AMD EPYC).", "VASP, vdW-DF3-opt2 relaxation (124 atoms, 4 k-points, 4 steps): 3.2 h on 32 vCPUs (AMD EPYC).", "VASP, vdW-DF3-opt2 single point with band energies (124 atoms, 6 k-points, bands at 36 k-points): 4.5 h on 32 vCPUs (AMD EPYC).", "Together these used 305 vCPU-hours."]}}